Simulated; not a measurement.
{"formula": "Ni2FeO2(BO3)", "space_group": "Pbam", "property": "refractive index and optical absorption", "method": {"name": "r²SCAN+U by independent particles, moved to HSE06's gap, without excitons, local fields, phonons or spin–orbit coupling", "program": "dft", "known_error": "We have no test on magnets, and in our tests on 54 other crystals with direct gaps over 1.2 eV, it missed the refractive index measured below the gap by 3% on average."}, "notes": ["In a magnet one shift for all transitions is crude, and those within an ion's own shell, which colour many such crystals, are missing.", "The onsets share the error of HSE06's gap. In our tests on 44 magnetic insulators of 3d metals, HSE06 missed the measured gap, mostly an edge of absorption, by 0.7 eV on average, and was usually too wide.", "The remaining notes are on the crystal's structure and ground state.", "In our tests on oxides, the gap in r²SCAN with a U missed measured ones by 0.5 eV on average, and was about as often too wide as too narrow.", "r²SCAN+U can choose the wrong magnetic order, or give one to a crystal that really has none."], "structure": {"cell": {"a": 9.234, "b": 12.253, "c": 3.001}, "sites": [["Ni", "2a", 0, 0, 0], ["Ni", "2d", 0, 0.5, 0.5], ["Ni", "4g", -0.0004, 0.2827, 0], ["Fe", "4h", 0.2385, 0.8857, 0.5], ["B", "4h", 0.2264, 0.14, 0.5], ["O", "4g", 0.1063, 0.8558, 0], ["O", "4g", 0.1168, 0.4235, 0], ["O", "4h", 0.1247, 0.641, 0.5], ["O", "4h", 0.1513, 0.2376, 0.5], ["O", "4h", 0.1502, 0.0426, 0.5]], "relaxed_in": "r²SCAN+U (U = 2.4 eV on Ni and 2.5 eV on Fe)", "starting_structure": "a measured one from the Crystallography Open Database"}, "values": {"refractive_index_at_long_wavelengths": 2.06, "electronic_permittivity": 4.23, "refractive_index_at_589_nm": 2.14, "refractive_index_at_589_nm_by_polarisation": {"along a": 2.16, "along b": 2.06, "along c": 2.18}, "birefringence_at_long_wavelengths": 0.079, "birefringence_at_589_nm": 0.117, "abbe_number": 16, "onset_of_direct_absorption_at_1_per_μm_eV": 3.09, "onset_above_band_gap_eV": 0.33, "onset_of_direct_absorption_at_10_per_μm_eV": 3.47, "direct_absorption_at_589_nm_per_μm": 0, "efficiency_of_an_ideal_solar_cell_0.5_μm_thick_by_direct_absorption_percent": 3.6}, "ground_state": {"method": "r²SCAN+U", "program": "dft", "energy_above_hull_meV_per_atom": 0, "magnetic_order": "ferrimagnetic"}, "notes_on_the_results": {"notes": ["Every transition is moved up by 0.89 eV, which makes the least direct gap 2.83 eV, as in HSE06. The band gap in HSE06 is 2.77 eV, and without a phonon or the flip of a spin nothing is absorbed between the two.", "The transition across r²SCAN+U's least direct gap, at Γ, is weak: its Kane energy 2|p|²/m is 0.02 eV, as a mean over polarisations (0.05 along a, 0.01 along b and 0.00 along c). That is summed over the 2 transitions within about 0.03 eV of the lowest. The first transition at that point whose mean Kane energy is 1 eV or more lies 2.06 eV higher.", "Some polarisation reaches 1 per μm at 3.01 eV, and at 3.32 eV all of them do, a spread of 0.31 eV. By axis, it is first reached at 3.21 eV along a, 3.32 eV along b and 3.01 eV along c.", "Up to 10 eV, the mean ε₂, smoothed, has peaks of 1.4 at 3.6 eV and 4.1 at 5.3 eV.", "Sunlight (AM1.5G) offers 3.4 mA/cm² above the band gap of 2.77 eV, of which a film 500 nm thick on a mirror, with no reflection at its front, absorbs 1.6 by direct transitions. With only the radiative loss of a perfect absorber with that gap, a film's efficiency would be 3.6%."]}, "run_times": {"this_property": ["HSE06 single point with band energies (36 atoms, 24 k-points, bands at 6 k-points, spin-polarised): 92 s on 16 vCPUs (AMD EPYC).", "r²SCAN+U single point with independent-particle optics, 2 runs (36 atoms, 108 k-points, spin-polarised): 92 s (1 k-point for the optics, 107 empty bands) and 31 min (145 empty bands) on 16 vCPUs (AMD EPYC).", "Together these used 9.0 vCPU-hours."]}}